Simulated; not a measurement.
{"formula": "ZnNiFe4O8", "space_group": "R3m", "property": "dielectric response", "method": {"name": "r²SCAN+U (U = 2.4 eV on Ni and 2.5 eV on Fe) finite displacements for the vibrations and the Born charges, by forces and Berry phases, and HSE06 perturbation theory for the electronic permittivity, at 0 K, in its magnetic order", "program": "dft", "known_error": "In our tests of this method on magnetic insulators in which HSE06 gave a value, most of them with a U, the electronic permittivity was typically 5% from the measured one (12 crystals, whose mean errors reached 10%), and the static one typically 7% (15, many measured at room temperature, whose mean errors reached 21%)."}, "notes": ["Perturbation theory here doesn't take r²SCAN with spin, so the electronic permittivity is HSE06's, on the same structure.", "The indices and the reflectance, at normal incidence, hold well below the gap and above the vibrations, and the polarisability is by Clausius and Mossotti's relation. A single permittivity is a mean over directions, and the single index and the reflectance follow from the mean electronic permittivity. The principal indices are listed lowest first, and the birefringence is their spread.", "Tensors have x along a and y in the plane of a and b, and a Born tensor is that of the atom at its site's listed position, with a row for each direction of the field. An element's sites are numbered in the structure's order.", "The listed frequencies are harmonic, at Γ and transverse, with each degenerate set given once. Stability away from Γ wasn't calculated.", "The static permittivity is for a cell that keeps its shape, so it leaves out any part from a piezoelectric strain.", "The remaining notes are on the crystal's structure and ground state.", "In our tests on oxides, the gap in r²SCAN with a U missed measured ones by 0.5 eV on average, and was about as often too wide as too narrow.", "r²SCAN+U can choose the wrong magnetic order, or give one to a crystal that really has none."], "values": {"static_permittivity": 14.0, "electronic_permittivity": 5.02, "ionic_permittivity": 9.01, "refractive_index": 2.24, "principal_refractive_indices": [2.195, 2.262, 2.262], "birefringence": 0.067, "reflectance_below_the_gap": 0.146, "electronic_polarisability_Å3_per_formula_unit": 20.3, "static_permittivity_tensor": [[15.1, 0, 0], [0, 15.1, 0], [0, 0, 11.8]], "electronic_permittivity_tensor": [[5.12, 0, 0], [0, 5.12, 0], [0, 0, 4.82]], "born_charges_e": [{"site": "Zn", "mean": 2.37, "tensor": [[2.32, 0, 0], [0, 2.32, 0], [0, 0, 2.47]]}, {"site": "Ni", "mean": 1.79, "tensor": [[1.54, 0, 0], [0, 1.54, 0], [0, 0, 2.29]]}, {"site": "Fe1", "mean": 3.29, "tensor": [[3.26, 0, 0], [0, 3.26, 0], [0, 0, 3.35]]}, {"site": "Fe2", "mean": 3.56, "tensor": [[4.03, -0.28, -0.41], [-0.28, 3.7, 0.24], [-0.28, 0.16, 2.94]]}, {"site": "O1", "mean": -2.22, "tensor": [[-2.17, 0, 0], [0, -2.17, 0], [0, 0, -2.34]]}, {"site": "O2", "mean": -2.47, "tensor": [[-2.17, 0, 0], [0, -2.17, 0], [0, 0, -3.06]]}, {"site": "O3", "mean": -2.33, "tensor": [[-2.71, 0.28, 0.54], [0.28, -2.38, -0.31], [0.35, -0.2, -1.92]]}, {"site": "O4", "mean": -2.14, "tensor": [[-2.24, -0.02, 0.28], [-0.02, -2.26, -0.16], [0.15, -0.08, -1.92]]}], "infrared_active_frequencies_cm-1": [141, 169, 170, 198, 208, 218, 322, 329, 338, 342, 349, 369, 388, 399, 466, 475, 485, 522, 545, 556, 591, 661, 684], "permittivity_that_each_adds": [0.15, 0.36, 0.01, 0.49, 0.0, 0.05, 0.34, 0.08, 2.66, 0.39, 1.67, 1.27, 0.09, 0.06, 0.0, 0.0, 0.0, 0.55, 0.82, 0.0, 0.0, 0.01, 0.0], "other_optical_frequencies_cm-1": [132, 330, 391], "highest_polar_longitudinal_frequency_cm-1": 684}, "measured": ["Measured on Ni0.5Zn0.5Fe2O4 (alloy, Fd-3m): static permittivity 10.6 (ceramic, microwave frequency)."], "structure": {"cell": {"a": 5.959, "c": 14.468}, "sites": [["Zn", "3a", 0, 0, 0], ["Ni", "3a", 0, 0, 0.3774], ["Fe", "3a", 0, 0, 0.7553], ["Fe", "9b", 0.1647, 0.8353, 0.2118], ["O", "3a", 0, 0, 0.136], ["O", "3a", 0, 0, 0.6224], ["O", "9b", 0.1596, 0.8404, 0.4655], ["O", "9b", 0.1783, 0.8217, 0.9555]], "relaxed_in": "r²SCAN+U (U = 2.4 eV on Ni and 2.5 eV on Fe)", "starting_structure": "a calculated one from the Materials Project"}, "ground_state": {"method": "r²SCAN+U", "program": "dft", "energy_above_hull_meV_per_atom": 8, "magnetic_order": "ferrimagnetic"}, "notes_on_the_results": {"notes": ["Of the 9.01 that the ions add to the mean permittivity, 2.66 comes from the vibration at 338 cm⁻¹ (kinetic energy 53% O and 42% Fe), 1.67 from that at 349 cm⁻¹ (77% O and 18% Fe) and 1.27 from that at 369 cm⁻¹ (67% O, 18% Fe and 13% Ni). The lowest vibration that adds 0.1 or more is at 141 cm⁻¹ (64% Fe and 24% Ni), and adds 0.15. The polar vibrations' mean frequency, weighted by what each adds and taken over inverse squares, is 310 cm⁻¹.", "The lowest optical vibration's kinetic energy is 92% Fe, and the highest one's 100% O.", "For comparison, the crystal was relaxed again and calculated wholly in PBEsol, with a U of 3.5 eV on Fe and 6.2 eV on Ni. Its volume there is 0.4% smaller. Its gap on the k-mesh is then 1.10 eV. That gives a mean electronic permittivity of 6.48 and a static one of 16.6, with the lowest vibration at 121 cm⁻¹. That relaxation, and any run in PBEsol with phonons or Berry phases, count in this record's times, but not in its values."]}, "run_times": {"this_property": ["r²SCAN+U finite-difference Γ-point phonons with their ground state (14 atoms, 5×5×5 k-mesh, spin-polarised): 3.5 min on 16 vCPUs (AMD EPYC).", "r²SCAN+U single point with Berry-phase polarisation, 17 runs (14 atoms, 5×5×5 k-mesh, spin-polarised): 17 to 37 s each on 4 vCPUs (AMD EPYC), summing to 9.4 min.", "r²SCAN+U single point with Berry-phase polarisation, 6 runs (14 atoms, 5×5×5 k-mesh, spin-polarised): 12 to 21 s each on 16 vCPUs (AMD EPYC), summing to 1.8 min.", "HSE06 single point (14 atoms, 3×3×3 k-mesh, spin-polarised): 22 s on 16 vCPUs (AMD EPYC).", "HSE06 DFPT permittivity and Born charges with their ground state (14 atoms, 3×3×3 k-mesh, further k-points of its own for the field's response, spin-polarised): 4.3 min on 16 vCPUs (AMD EPYC).", "PBEsol+U single point, 2 runs (14 atoms, spin-polarised): 11 s (4×4×4 k-mesh) and 28 s (7×7×7 k-mesh) on 4 vCPUs (AMD EPYC).", "PBEsol+U relaxation (14 atoms, 4×4×4 k-mesh, spin-polarised, 5 steps): 21 s on 4 vCPUs (AMD EPYC).", "PBEsol+U single point with band energies (14 atoms, 7×7×7 k-mesh, bands at 61 k-points, spin-polarised): 16 s on 16 vCPUs (AMD EPYC).", "PBEsol+U single point with band energies, 2 runs (14 atoms, 7×7×7 k-mesh, spin-polarised): 38 s (bands at 19 k-points) and 38 s (bands at 15 k-points) on 4 vCPUs (AMD EPYC).", "PBEsol+U DFPT Γ-point phonons, permittivity and Born charges with their ground state (14 atoms, 5×5×5 k-mesh, further k-points of its own for the field's response, spin-polarised): 86 s on 16 vCPUs (AMD EPYC).", "Together these used 3.9 vCPU-hours."]}}